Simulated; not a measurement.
{"formula": "TbCuPb", "space_group": "P6_3mc", "property": "band gap", "method": {"name": "HSE06, without phonons or spin–orbit coupling", "program": "our DFT code", "known_error": "In our tests HSE06 closed several narrow gaps, of up to 0.3 eV, and an optical one of 0.75 eV. A zero can also be false where the real crystal has a lower symmetry."}, "notes": ["The remaining notes are on the crystal's structure and ground state.", "A real form can lie above another if it is made at high pressure or temperature. DFT can also misrank two forms, as r²SCAN puts rutile above anatase, and hcp Co above bcc.", "Tb is calculated as trivalent, with its 4f electrons held in the core, so their moment and levels are left out. Its PAW file is pslibrary's, regenerated with an added f projector that was set by agreement with VASP.", "The ground state's values with spin–orbit coupling are our DFT code's without it, plus the changes that VASP finds in r²SCAN, since our DFT code can't add it with our PAW files that hold 4f electrons in the core."], "values": {"band_gap_eV": 0.0}, "structure": {"cell": {"a": 4.58, "c": 7.401}, "sites": [["Tb", "2a", 0, 0, 0], ["Cu", "2b", "1/3", "2/3", 0.1707], ["Pb", "2b", "1/3", "2/3", 0.7696]], "relaxed_in": "r²SCAN", "starting_structure": "a calculated one from the Materials Project"}, "ground_state": {"method": "r²SCAN", "program": "our DFT code", "energy_above_hull_meV_per_atom": 27, "band_gap_eV": 0.0, "band_gap_with_spin_orbit_eV": 0.0, "magnetic_order_without_4f_moments": "none"}, "notes_on_the_results": {"notes": ["The remaining notes are on the crystal's structure and ground state.", "The crystal lies 27 meV per atom above another structure of this formula, one built by analogy with a form of TbAuPb, in space group F-43m."]}, "run_times": {"this_property": ["Our DFT code, HSE06 single point with band energies (6 atoms, 144 k-points, bands at 1 k-point): 57 s on 16 vCPUs (AMD EPYC)."]}}